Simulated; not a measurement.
{"what": "The least recoil energy that knocks Mo off a surface, as in sputtering and in the ion step of plasma atomic layer etching", "surface": "a monolayer of MoS₂", "kick": "It's given to the Mo atom, along the outward normal.", "series": "Other records change the material, its ending, the modifier, its coverage, the kicked atoms or the angle.", "method": "Born–Oppenheimer molecular dynamics in plane-wave PAW DFT, with r²SCAN in VASP, a cutoff of 400 eV and no dipole correction. It has Γ alone, Gaussian smearing of 0.08 eV, whose free energy it follows, and the PAW files Mo and S.", "search": "The kicked atoms are given one common velocity, and the rest start still, at 0 K. Velocity Verlet moves them on VASP's forces, with no thermostat and a time step that keeps each move under about 0.1 Å. As bonds stretch, the electrons are solved again from spin-polarised starts, and a lower state is taken. A trial near the threshold then goes back to about where that state became the lower. The energy that it still gains is added to the outward motion of the kicked atoms and their ligands. A trial ends once the leading atom has turned back, or has come clear, with whatever it carries, by 2.5 Å more than the covalent radii's sum and at least 4 Å, or by 0.8 Å less once it's over the whole slab and pulled by under 0.2 eV/Å. One that does neither in 1.6 ps or 700 steps, or that nears the slab's next image, counts as not leaving. One that is clear counts as leaving if it has energy to spare. That is its kinetic energy along the normal, less the binding that remains and the numerical drift of the total energy, of which a hot molecule, or one with atoms that weren't kicked, is charged only its rise's share. The binding comes from the slab and the fragment calculated apart, each neutral and as it stands. Kicks are tried until one that takes it off and one that doesn't lie within 6%. That assumes that a stronger kick never does less, which can fail where the atom runs into others or can take them with it. Where that seemed likely, a weaker kick was tried too.", "limits": "This is one site and one direction, and counts only the first flight. What leaves is taken to be neutral, and the electrons stay in their lowest state that was found. Their total spin is free to change, which a real flight may be too quick for, and would then cost more. There are no vibrations, which would spread the threshold, and no spin–orbit coupling, which would lower it for a heavy open-shell atom. It isn't the ion energy at which sputtering begins, since an ion passes on only part of its energy, and that has to be turned outwards.", "check_against_measurements": "Three thresholds in r²SCAN were checked against electron-beam damage. A threshold's largest part is the energy to free an atom, which was checked by 24 elements' cohesive energies, without zero-point or spin–orbit terms. In r²SCAN those are a mean of 0.36 eV (6%) off, and the differences between elements 0.51 eV (25%), of which 94% have the right sign. Those differences miss the mark of 20% that was set beforehand. The three thresholds meet theirs, which counts as a pass for a compound's bare sheet, though only one of them is such a sheet.", "slab": "Mo₁₆S₃₂, over 140 Å². The sheet has the bulk crystal's lattice, and hangs free. Its lattice is r²SCAN+rVV10's, from our DFT code. Its free atoms were relaxed in r²SCAN in VASP, to a largest force of 0.02 eV/Å.", "threshold_in_r²SCAN": {"eV": 20.4, "between_eV": [20.1, 20.74], "found": "as the middle of those two kicks, to within 1.6%", "the_Mo_leaves_just_above_it_as": "Mo", "ratio_to_the_frozen_removal_energy": 1.49}, "the_kicked_atoms": {"about": "In r²SCAN, before the kick. Bonds are judged by distance, up to 1.25 times the covalent radii's sum, but none is counted between a compound's cations, and only one for an H on a non-metal. Bader's charges scatter by about 0.1 e between like atoms.", "kicked_mass_Da": 96.0, "depth_of_the_Mo_under_the_highest_atom_Å": 1.56, "bonds_to_the_rest_Å": {"Mo–S": [2.4, 2.4, 2.4, 2.4, 2.4, 2.4]}, "in_the_way": "Going straight, a kicked Mo would pass 1.83 Å from S 46. They're 2.40 Å apart at rest, and their covalent radii sum to 2.59. So it probably has to squeeze past, and the threshold may not be a measure of its bonds alone.", "Bader_charges_e": {"the_kicked_Mo": 1.13, "mean_of_the_atoms_that_hold_it": {"S": -0.57}}, "the_slab's_gap_on_these_k_points_eV": 2.32}, "frozen_removal_energy": {"about": "The energy to take the kicked atoms far away with every atom frozen, theirs and the slab's, as single points on the r²SCAN structure. The slab and the free atoms are each neutral, and each the lowest that a few starting spins led to. The other methods start from r²SCAN's electronic states, and only rVV10 has long-range dispersion. Nothing relaxes, so it's more than a desorption energy.", "eV": {"r²SCAN": 13.7, "r²SCAN+rVV10": 14.03, "PBEsol": 15.32, "RPBE": 13.22, "HSE06": 13.87}, "the_methods": "agree that it costs energy", "spread_eV": 2.1, "spread_%_of_r²SCAN's": 15.4, "moments_in_r²SCAN_μB": {"free Mo": 6, "the slab that is left": 4.0}}, "least_energy_of_a_particle_that_could_give_the_kick": {"about": "By the kinematics of one elastic head-on collision, from the r²SCAN threshold. They hold only for one direct hit from behind the atom, as by an electron that has crossed a thin foil, and aren't thresholds for a plasma's ions.", "an_ion_eV": {"He": 133.0, "Ne": 35.6, "Ar": 24.6, "Kr": 20.5, "Xe": 20.9}, "an_electron_keV": 572.0}, "tests_of_the_method": {"The frozen removal energy in r²SCAN on a shifted 2×2 mesh": {"eV": 13.41, "difference_eV": -0.29, "difference_%": -2.1}}, "structure": {"about": "In Å, with atoms counted from 0.", "cell": [[12.693, 0.0, 0.0], [-6.346, 10.992, 0.0], [0.0, 0.0, 17.1]], "symbols": ["S", "S", "S", "S", "S", "S", "S", "S", "S", "S", "S", "S", "S", "S", "S", "S", "Mo", "Mo", "Mo", "Mo", "Mo", "Mo", "Mo", "Mo", "Mo", "Mo", "Mo", "Mo", "Mo", "Mo", "Mo", "Mo", "S", "S", "S", "S", "S", "S", "S", "S", "S", "S", "S", "S", "S", "S", "S", "S"], "positions": [[1.587, 0.917, 2.0], [0.0, 3.667, 2.006], [-1.586, 6.414, 2.008], [-3.172, 9.161, 2.006], [4.762, 0.918, 2.006], [3.173, 3.667, 2.006], [1.587, 6.414, 2.007], [0.0, 9.162, 2.008], [7.933, 0.918, 2.008], [6.347, 3.666, 2.008], [4.76, 6.414, 2.008], [3.172, 9.161, 2.007], [11.105, 0.917, 2.006], [9.519, 3.666, 2.008], [7.933, 6.413, 2.008], [6.346, 9.16, 2.006], [0.001, 1.833, 3.56], [-1.587, 4.582, 3.564], [-3.173, 7.33, 3.565], [-4.759, 10.078, 3.56], [3.173, 1.833, 3.56], [1.586, 4.582, 3.564], [0.001, 7.33, 3.565], [-1.586, 10.078, 3.564], [6.346, 1.835, 3.565], [4.76, 4.582, 3.564], [3.173, 7.33, 3.565], [1.587, 10.078, 3.565], [9.52, 1.834, 3.565], [7.933, 4.582, 3.566], [6.347, 7.33, 3.565], [4.76, 10.078, 3.564], [1.587, 0.917, 5.116], [0.0, 3.664, 5.119], [-1.586, 6.413, 5.121], [-3.174, 9.163, 5.12], [4.759, 0.919, 5.119], [3.173, 3.664, 5.119], [1.586, 6.413, 5.121], [0.0, 9.162, 5.121], [7.933, 0.918, 5.121], [6.345, 3.666, 5.122], [4.76, 6.413, 5.121], [3.173, 9.162, 5.122], [11.108, 0.918, 5.119], [9.52, 3.666, 5.122], [7.933, 6.414, 5.122], [6.348, 9.163, 5.12]], "held_atoms": [], "kicked_atoms": [29], "direction_of_the_kick": [0, 0, 1], "moves_of_over_0.2_Å_by_the_end_of_the_trial_at_20.74_eV": {"S 0": [0.0, -0.01, 0.55], "S 1": [0.12, -0.14, 0.53], "S 2": [0.07, 0.03, 0.47], "S 3": [-0.07, 0.15, 0.53], "S 4": [-0.14, 0.01, 0.56], "S 5": [-0.12, -0.14, 0.54], "S 6": [0.0, 0.07, 0.63], "S 7": [0.05, -0.01, 0.65], "S 8": [0.0, -0.04, 0.47], "S 9": [-0.11, -0.05, 0.36], "S 10": [-0.07, 0.03, 0.47], "S 11": [-0.05, -0.01, 0.65], "S 12": [0.14, 0.0, 0.56], "S 13": [0.1, -0.05, 0.37], "S 14": [0.0, 0.12, 0.27], "S 15": [0.07, 0.15, 0.53], "Mo 16": [0.12, -0.08, 0.67], "Mo 17": [0.13, -0.14, 0.38], "Mo 18": [-0.06, 0.15, 0.35], "Mo 19": [0.0, 0.12, 0.66], "Mo 20": [-0.12, -0.08, 0.67], "Mo 21": [0.0, 0.05, 0.55], "Mo 22": [-0.01, 0.0, 0.65], "Mo 23": [0.02, -0.02, 0.55], "Mo 24": [-0.14, -0.02, 0.4], "Mo 25": [-0.13, -0.13, 0.38], "Mo 26": [0.01, 0.0, 0.65], "Mo 27": [0.0, 0.04, 0.66], "Mo 28": [0.14, -0.02, 0.4], "Mo 29": [0.0, 0.02, 5.82], "Mo 30": [0.06, 0.14, 0.35], "Mo 31": [-0.02, -0.02, 0.55], "S 32": [0.0, -0.01, 0.8], "S 33": [0.01, 0.0, 0.57], "S 34": [-0.18, -0.11, 0.37], "S 35": [-0.01, -0.01, 0.57], "S 36": [0.01, -0.02, 0.55], "S 37": [-0.01, 0.0, 0.57], "S 38": [0.0, -0.01, 0.66], "S 39": [-0.04, 0.02, 0.66], "S 40": [0.0, 0.16, 0.42], "S 42": [0.17, -0.11, 0.37], "S 43": [0.04, 0.02, 0.66], "S 44": [-0.01, -0.02, 0.55], "S 47": [0.01, -0.02, 0.57]}}, "run_times": ["r²SCAN relaxation in VASP (48 atoms): 223 s on 16 vCPUs (AMD EPYC).", "single point in VASP (r²SCAN), 8 runs (46 to 48 atoms): 67 to 1,158 s each on 16 vCPUs (AMD EPYC, Intel Xeon).", "single points of a free atom or molecule in VASP, in several spin states (r²SCAN), 2 runs (1 to 2 atoms): 260 to 364 s each on 16 vCPUs (AMD EPYC).", "a leg of a r²SCAN trajectory in VASP, 30 runs (48 atoms): 1,725 to 5,562 s each on 16 vCPUs (AMD EPYC, Intel Xeon).", "single points in VASP (r²SCAN, r²SCAN+rVV10, PBEsol, RPBE), 2 runs (47 to 48 atoms): 114 to 210 s each on 16 vCPUs (AMD EPYC).", "single points of a free atom or molecule in VASP, in several spin states (r²SCAN, r²SCAN+rVV10, PBEsol, RPBE) (1 atoms): 277 s on 16 vCPUs (AMD EPYC).", "r²SCAN single point in VASP, with Bader's charges by critic2 (48 atoms): 81 s on 16 vCPUs (AMD EPYC).", "single points in VASP (r²SCAN, HSE06), 2 runs (47 to 48 atoms): 231 to 963 s each on 16 vCPUs (AMD EPYC, Intel Xeon).", "single points of a free atom or molecule in VASP, in several spin states (r²SCAN, HSE06) (1 atoms): 234 s on 16 vCPUs (AMD EPYC)."]}